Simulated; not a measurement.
{"property": "XPS core-level shifts at a defect", "host": "α-quartz SiO₂", "formula": "SiO2", "space_group": "P3_221", "defect": "Se on a site of O", "symbol": "Se_O(0)", "charge": 0, "series": ["Core-level shifts of the host's atoms around a guest on a site of O in α-quartz SiO₂"], "method": "Every value is calculated by DFT, and not measured, in the plane-wave PAW program VASP 6.6.1. The cell has 144 sites, on a lattice from r²SCAN in our DFT code, with one mean-value k-point, a cutoff of 410 eV and the PAW files O, Se_GW and Si_GW. The start is the lowest state of this charge in an earlier search of many sites, shapes and spins, in r²SCAN and HSE06. Its relaxation is in the meta-GGA r²SCAN, as a closed shell. That state's bonds, charges and core levels are used to choose at most three atoms, within 5.5 Å of the defect. On that structure, r²SCAN, the screened hybrid HSE06 and the GGA PBEsol give each one's binding energy as the difference of two total energies (ΔSCF), without and with a whole core hole. Its electron leaves the cell, the valence electrons relax, and the atoms and the other core electrons are held. The hole has no spin, and there is no spin–orbit coupling. Such an energy holds a constant of the PAW file, so only its shift is given, from a reference in the same supercell. Our own code aligns each cell with the perfect one by its far atoms' core levels, and takes out the potential of a charged defect's images, as Kumagai and Oba's point charges (Phys. Rev. B 89, 195205) in the crystal's calculated static permittivity. Bader charges are from critic2, with the smooth valence density summed in the whole density's basins, so they can differ from all-electron ones. The warm-ups start from neutral atoms' density, which in a charged cell draws a harmless warning from VASP's mixer (BRMIX).", "definitions": "A positive shift is to a higher binding energy. It's that between two peaks of one sample, with one Fermi level, in the limit of few defects. A defect that moves the Fermi level also moves all the peaks together, which isn't counted. A charged defect's own potential is counted, with no screening by free carriers or by a nearby defect of the other sign. The initial-state part is from the Kohn–Sham core level in the ground state, and the screening part is the rest, which is negative where the electrons screen the hole better than at the reference. The final state is the one that an SCF with a closed shell reached, and there are no satellites, widths or intensities. Few atoms lie beside a dilute defect, so a shift doesn't show that its peak could be seen. A small v is a vacancy.", "lab_check": "This method missed its lab check, whose mark was a mean miss of 25%. On 36 shifts of a host's atom with one or two known bonds changed, r²SCAN's mean miss was 0.63 eV, or 56% of the measured shifts' mean size (59% in HSE06 and 52% in PBEsol). Of the 34 that were measured at 0.3 eV or more, it gave 33 the right sign and 1 almost no shift, but it gave the smaller shift of Si–H in silicon the wrong sign. All are lines of O, C, Si, Ge or As, so no metal's line was checked, and none was measured at a lone defect in a bulk crystal. They are of the same bond at a surface, at an interface or in a film, where its strain, screening and charge differ. Our shift was too large in 13 of the 14 where our defect was charged (mostly O–H), and too small in 15 of the 22 where it was neutral. On 6 shifts between two forms of a guest, mostly in heavily doped or implanted samples, r²SCAN's mean miss was 2.55 eV (89%), with every sign right. Most of that miss is from two shifts in SiO₂ between forms of opposite charge, which it made about 2.5 times too large.", "known_error": "In our tests in r²SCAN, a cell about twice as large moved 35 shifts at 16 charged defects by a mean 0.02 eV (1.5% of their mean size) and at most 0.08, and 12 shifts at 6 neutral ones by a mean 0.04 eV (6%) and at most 0.15, at a deep defect in silicon. A cutoff of 600 eV with harder PAW files for the light elements moved 20 shifts by a mean 0.01 eV (0.7%). Like atoms' core levels in the perfect cells differ by up to 0.04 eV, and mostly by under 0.01, so a shift of under 0.1 eV means little. Searching 47 defects again, with three times the random moves, found a state that was over 0.1 eV lower at 5 of their 154 stable charges (3%), all in oxides.", "notes": ["Se's own line isn't given, as this defect is the reference for Se's other forms in this crystal.", "In our tests on a few gas molecules, the frozen core of this PAW file for Si made Si 2p shifts about 10% larger than all-electron ΔSCF's in PySCF with bonds to F or Cl, and about 20% with bonds to O."], "lines": [{"line": "Si 2p", "atom": "Si3", "which": "the Si whose bonds the defect changes most, or one of several such, which is on or near a site of its own, 2.2 Å from the nearest part of the defect", "neighbours_in_r²SCAN": "3 O at 1.61 to 1.62 Å and 1 Se at 2.21 Å", "Bader_charge_in_r²SCAN_e": 3.06, "against": "the line of Si in the perfect crystal", "shift_eV": {"r²SCAN": -0.5, "HSE06": -0.48, "PBEsol": -0.47}, "agreement_between_methods": "The three methods agree on the sign. They span 0.03 eV, or 6% of their mean size.", "parts_in_r²SCAN_eV": {"initial_state": 0.02, "screening": -0.52}, "alignment_and_images_included_in_r²SCAN_eV": 0.07, "reference_sites_in_r²SCAN": [{"neighbours": "4 O at 1.61 to 1.62 Å", "Bader_charge_e": 3.23}]}, {"line": "O 1s", "atom": "O14", "which": "of the O at and around the defect, the one with the largest initial-state shift, which is on or near a site of its own, 3.3 Å from the nearest part of the defect", "neighbours_in_r²SCAN": "2 Si at 1.61 to 1.63 Å", "Bader_charge_in_r²SCAN_e": -1.61, "against": "the line of O in the perfect crystal", "shift_eV": {"r²SCAN": 0.02, "HSE06": 0.02, "PBEsol": 0.01}, "agreement_between_methods": "The three methods agree that it's within 0.1 eV of zero. They span 0.01 eV.", "parts_in_r²SCAN_eV": {"initial_state": 0.2, "screening": -0.18}, "alignment_and_images_included_in_r²SCAN_eV": 0.07, "reference_sites_in_r²SCAN": [{"neighbours": "2 Si at 1.61 to 1.62 Å", "Bader_charge_e": -1.62}]}], "structure_in_r²SCAN": {"shape": "One Se lies 0.67 Å from a 2-fold site of O, with 2 Si at 2.19 to 2.21 Å.", "largest_force_eV_per_Å": 0.02, "triplet_above_the_closed_shell_at_this_structure_and_k_point_eV": 5.65, "nearest_and_most_shifted_atoms": {"columns": "atom, x, y and z (Å from the defect's middle), Bader charge (e), and initial-state shift (eV; O 1s and Si 2p) from its own site in the perfect crystal, or for one of the defect's own atoms from its reference", "rows": ["Se1 0.000 0.000 0.000 -1.25 –", "Si2 -1.856 -0.986 -0.609 +3.07 -0.05", "Si3 1.102 -1.274 1.424 +3.06 +0.02", "O4 -2.619 0.284 -1.235 -1.62 -0.05", "O5 1.245 -0.320 2.722 -1.62 -0.05", "O6 2.548 -1.511 0.737 -1.62 +0.09", "O7 -0.092 2.995 0.637 -1.62 -0.05", "O8 1.086 2.343 -1.692 -1.62 -0.02", "O9 2.885 0.481 -1.101 -1.62 +0.03", "O10 -2.676 -1.583 0.644 -1.61 +0.00", "O11 1.054 0.051 -3.019 -1.62 -0.11", "O12 -1.669 -2.132 -1.723 -1.62 +0.05", "Si13 1.992 1.140 -2.289 +3.23 +0.05", "O14 0.410 -2.651 1.887 -1.61 +0.20", "O15 -2.098 1.770 1.874 -1.62 -0.06", "Si16 3.427 -0.917 -0.497 +3.23 +0.05", "O17 2.792 1.699 1.936 -1.62 +0.13", "Si18 -0.542 -3.182 3.094 +3.23 +0.08", "Si19 3.361 3.086 1.323 +3.23 +0.06", "O20 2.987 1.731 -3.420 -1.61 -0.13", "O21 -4.221 0.155 -3.263 -1.62 -0.08"]}, "primitive_cell_Å": ["4.9192 0.0000 0.0000", "-2.4596 4.2602 0.0000", "0.0000 0.0000 5.4160"], "supercell_matrix": [[-2, 1, 0], [-2, -3, 0], [2, 1, 2]], "nearest_image_Å": 13}, "run_times": ["r²SCAN relaxation in VASP, with core levels and a triplet's single point (144 atoms): 977 s on 16 vCPUs (Intel Xeon).", "r²SCAN relaxation of the perfect cell in VASP, with core levels and Bader charges (144 atoms): 271 s on 16 vCPUs (Intel Xeon).", "r²SCAN single point in VASP, and its Bader charges in critic2, 2 runs (144 atoms): 191 to 210 s each on 16 vCPUs (AMD EPYC, Intel Xeon).", "r²SCAN single points without a core hole and with each, in VASP, from a semilocal warm-up, 3 runs (144 atoms): 248 to 422 s each on 16 vCPUs (AMD EPYC, Intel Xeon).", "HSE06 single point without a core hole, in VASP, from a semilocal warm-up, 2 runs (144 atoms): 595 to 608 s each on 16 vCPUs (AMD EPYC).", "HSE06 single point with a core hole, in VASP, from a semilocal warm-up, 4 runs (144 atoms): 526 to 1,044 s each on 16 vCPUs (AMD EPYC, Intel Xeon).", "PBEsol single points without a core hole and with each, in VASP, from a semilocal warm-up, 3 runs (144 atoms): 152 to 217 s each on 16 vCPUs (AMD EPYC).", "PBEsol single point without a core hole, in VASP, from a semilocal warm-up (144 atoms): 74 s on 16 vCPUs (Intel Xeon)."]}